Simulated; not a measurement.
{"formula": "Li2GeO3", "space_group": "Cmc2_1", "property": "elastic stiffness", "method": {"name": "r²SCAN, from the stresses under strains of about 1% with the atoms relaxed, at 0 K", "program": "dft", "known_error": "In our tests of r²SCAN on semiconductors and insulators without moments, the bulk modulus was typically 6% from the measured one (167 crystals), and the shear modulus 4%, mostly too high (57)."}, "notes": ["The constants are the independent ones, in Voigt's notation, with x along a and y in the plane of a and b.", "The first three moduli are a polycrystal's, as Hill's means of Reuss's and Voigt's bounds, and they give the sound speeds and the Debye temperature. The hydrostatic bulk modulus is a single crystal's, in the limit of zero pressure. The minimum conductivity is Cahill's estimate of what vibrations alone would carry in the same solid fully disordered, at high temperature, and isn't the crystal's.", "An elastically stable crystal can still have unstable vibrations.", "The remaining notes are on the crystal's structure and ground state.", "The gap in r²SCAN is typically 20 to 30% too narrow, by our tests."], "caution": "The crystal's structure or ground state is in some doubt; see the notes after the results.", "values": {"bulk_modulus_GPa": 75.6, "shear_modulus_GPa": 44.9, "young_modulus_GPa": 112, "poisson_ratio": 0.25, "elastically_stable": true, "elastic_constants_GPa": {"C11": 135, "C12": 46.8, "C13": 48.7, "C22": 124, "C23": 45.8, "C33": 140, "C44": 56.0, "C55": 46.6, "C66": 37.9}, "density_g_per_cm3": 3.53, "hydrostatic_bulk_modulus_GPa": 75.5, "bulk_modulus_bounds_GPa": [75.5, 75.7], "shear_modulus_bounds_GPa": [44.4, 45.3], "universal_anisotropy_index": 0.1, "bulk_over_shear_modulus": 1.69, "young_moduli_along_x_y_z_GPa": [109, 101, 115], "linear_compressibilities_along_x_y_z_per_TPa": [4.23, 4.97, 4.04], "longitudinal_sound_speed_km_per_s": 6.2, "transverse_sound_speed_km_per_s": 3.57, "mean_sound_speed_km_per_s": 3.96, "debye_temperature_K": 538, "minimum_lattice_thermal_conductivity_W_per_m_K": 1.5}, "measured": ["Measured: density 3.53 g/cm³ (orthorhombic)."], "structure": {"cell": {"a": 9.583, "b": 5.449, "c": 4.852}, "sites": [["Li", "8b", 0.1755, 0.158, 0], ["Ge", "4a", 0, 0.3209, 0.4912], ["O", "4a", 0, 0.3655, 0.8621], ["O", "8b", 0.1532, 0.1813, 0.3974]], "relaxed_in": "r²SCAN", "starting_structure": "a measured one from the Crystallography Open Database"}, "ground_state": {"method": "r²SCAN", "program": "dft", "energy_above_hull_meV_per_atom": 5, "magnetic_order": "none"}, "notes_on_the_results": {"notes": ["The remaining notes are on the crystal's structure and ground state.", "The crystal lies 5 meV per atom above another structure of this formula, one built by analogy with a form of Li₂SnO₃, in space group C2/c."]}, "run_times": {"this_property": ["r²SCAN relaxation in a fixed cell for the elastic constants, 7 runs (12 atoms, 144 k-points): from 15 s (2 steps) to 38 s (5 steps) on 4 vCPUs, summing to 2.8 min."]}}